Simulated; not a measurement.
{"series": "The resistivity of Ti paired with a vacancy or a displaced atom in conductors for wiring", "what_changes": "the conductor, and the pair", "about": "These values are gathered from the members' own records, and the series may have further members that aren't given here. A pair of members is compared in the methods that have both. The methods disagree on it if two put it in opposite orders, each by more than any stated margin, and it's otherwise too close to tell if one is within that margin. Signs are counted likewise. A percentage is null where the mean size is within the margin. Agreement between methods doesn't show that they're right.", "quantities": [{"quantity": "the added resistivity in the dilute limit, in µΩ·cm per at.%, as a mean over directions", "methods_and_checks": ["The cold residual resistivity of a lone relaxed defect, by plane-wave PAW DFT, with no spin–orbit coupling. This method passed its lab check on elemental metals. The main method differed from the measured residual resistivities of 67 solutes and vacancies, in 12 elemental metals, by 30% on average, where our limit for passing is 35%. The 6 vacancies were off by a factor of 1.6 on average (5 too high), and the 12 solutes in cobalt by a factor of 1.6 on average (11 too low). The worst was a magnetic solute, too low by a factor of 4.9 in r²SCAN, but within a quarter in three other functionals. The main method differed from 6 less certain values, among them Ru's only two, by a factor of 2.3 on average. We found no measurement for Rh, Ir or a compound."], "members": [{"member": "CoSi2: Ti in a hole 2.7 Å from a vacancy on the Co site", "note": "In r²SCAN it lies 0.2 eV above two separate defects, Ti between the sites and a vacancy on the Co site, so it's probably only metastable against parting into those.", "r²SCAN": 16.2, "PBEsol": 16.0, "RPBE": 16.3, "LAK": 17.0}, {"member": "Ni2Al3: Ti in a hole 3.0 Å from a vacancy on the Ni site", "note": "In r²SCAN the pair is hardly bound, if at all, as its energy is +0.12 eV against two separate defects, Ti between the sites and a vacancy on the Ni site.", "r²SCAN": 37.0, "PBEsol": 35.2, "RPBE": 35.1, "LAK": 36.0}, {"member": "NiSi2: Ti in a hole 2.6 Å from a vacancy on the Ni site", "note": "By our own energies silicon separates from this compound before it reaches its exact composition. Even beside silicon, Ni would occupy more than 2% of the Si sites at 400 °C in r²SCAN and RPBE, though not in PBEsol, so the real crystal may never be dilute in its defects.", "r²SCAN": 22.3, "PBEsol": 20.6, "RPBE": 19.5, "LAK": 23.3}], "agreement": {"margin": 0.1, "all methods": {"on_each_member's_sign": {"agree": 3, "disagree": 0}, "on_each_pair's_order": {"agree": 3, "disagree": 0}}, "PBEsol against r²SCAN": {"on_each_member's_sign": {"agree": 3, "disagree": 0}, "on_each_pair's_order": {"agree": 3, "disagree": 0}, "mean_difference": -1.23, "mean_absolute_difference_as_percent_of_the_mean_size": 4.9, "mean_absolute_difference_in_changes_between_members_as_percent_of_their_mean_size": 7.7}, "RPBE against r²SCAN": {"on_each_member's_sign": {"agree": 3, "disagree": 0}, "on_each_pair's_order": {"agree": 3, "disagree": 0}, "mean_difference": -1.53, "mean_absolute_difference_as_percent_of_the_mean_size": 6.4, "mean_absolute_difference_in_changes_between_members_as_percent_of_their_mean_size": 13.9}, "LAK against r²SCAN": {"on_each_member's_sign": {"agree": 3, "disagree": 0}, "on_each_pair's_order": {"agree": 3, "disagree": 0}, "mean_difference": 0.267, "mean_absolute_difference_as_percent_of_the_mean_size": 3.7, "mean_absolute_difference_in_changes_between_members_as_percent_of_their_mean_size": 9.6}}}]}